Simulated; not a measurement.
{"material": "amorphous SiO₂/largely crystalline HfO₂ with an oxide layer of 75% Sc and 25% La", "family": "dipole layers between amorphous silica and largely crystalline hafnia", "design": {"dopant": "La", "codopant": "Sc", "share": 75}, "added_cations_1e14_per_cm2": {"La": 1.81, "Sc": 5.44}, "method": "Learned potentials made this structure. NEP89 quenched the two films, and PET-MAD relaxed them, and then, with every mass set to 25 u, melted the middle of the stack at 5000 K, held it at 3200 K for 4.5 ps, cooled it to 1400 K in 9 ps and then to 100 K, and relaxed it. r²SCAN at 500 eV (PAW, Γ point, dipole correction) then relaxed it for up to 12 steps, towards 0.12 eV/Å. Atoms tagged 0 stayed where the potentials put them, and those tagged 2 moved as one body. The undoped stacks' and crystalline oxides' values were calculated beforehand in the DFT code, with the same PAW files. A threshold shift is the vacuum step of a blank, which is the same stack with a layer of HfO₂, less this stack's.", "check_against_measurements": "This method missed its check: for six elements, differences between mean shifts were 0.32 V off, where 0.25 was allowed and predicting no change gives 0.44. That supports a large change's direction, and not its size. The other quantities are unchecked. Measured with Sc alone, in other stacks: −0.05 V for a whole film of its oxide, with fixed charge taken out (Adachi et al., ECS Transactions 11(4), 157, 2007).", "limits": "There is no silicon channel, gate metal or fixed charge, and the layer was put at the interface by hand. The potentials have no explicit long-range electrostatics. PET-MAD's energies favour large dipoles more than r²SCAN's do, so it probably exaggerates differences between layers. The slab's free faces can set its gap. The melt's height is fixed by an assumed volume for each oxide, which the added thickness mostly repeats.", "note": "This is one small glass. Its step scatters from glass to glass by 0.6 to 1.2 V, depending on the layer, so only the mean of many is a prediction. A state's shares are as the DFT code divides it among the atoms, and another division would give other shares.", "zero_of_the_shifts": "The blank only adds HfO₂ to HfO₂, which should shift nothing, yet its vacuum step lies 0.26 ± 0.05 V from that of the stack with no layer, for an unknown cause. So the zero of these shifts is unsure by about that much, and those from the blank were mostly more negative than the measured ones.", "threshold_shift_of_all_cells_V": {"mean": -0.344, "standard_error": 0.061, "cells": 128, "mean_from_the_stack_with_no_layer": -0.079}, "r2SCAN": {"vacuum_step_hafnia_less_silica_eV": -1.207, "slab_gap_eV": 4.383, "highest_filled_state_shares": {"O": 0.93, "Si": 0.0, "Hf": 0.03, "Sc": 0.04, "La": 0.0}, "lowest_empty_state_shares": {"O": 0.4, "Si": 0.0, "Hf": 0.58, "Sc": 0.02, "La": 0.0}, "threshold_shift_V": -0.088, "largest_force_left_eV_per_angstrom": 0.079, "dopants": {"La": {"effective_coordination_number": 4.92, "oxygen_bond_angstrom": 2.385, "share_of_its_oxygens_on_Si": 0.64, "share_of_its_oxygens_on_Hf": 0.55}, "Sc": {"effective_coordination_number": 5.02, "oxygen_bond_angstrom": 2.074, "share_of_its_oxygens_on_Si": 0.44, "share_of_its_oxygens_on_Hf": 0.78}}, "Si_O_Si_bridges": 40, "oxygens_on_one_Si": 16, "O_O_bonds": 0}, "structure_from_the_learned_potentials": {"cell_angstrom": [10.5, 10.5, 29.0], "elements": "O O Si O O O O Si O O O Si O O O Si O Si Si O O O O O O O Si O Si Si O O O Si O O Si O Si O Si O O O O Si O O Si O Si O O O O Si O O Si O O Si Si O O Si Si O Si Si O O O O Hf O O O O O O O O O Hf Hf O Hf Hf O O Hf O Hf O O O Hf O Hf Hf O O O O O O Hf Hf O O O Hf Hf O O Hf O Hf O O Hf O O O Hf O O O O Hf Hf O Hf O O O Hf O O O O Hf Hf Sc O O O O Sc Sc O La La O Sc O O O Sc Sc O O O", "tags": "10001001100001100100101100100110101011111001100111110011100001001111001122121112221222121112211211212121222122111212121122221221111222112111212111111111111111111111", "positions_angstrom": [[6.241, 9.015, 9.947], [10.329, 9.98, 5.487], [3.38, 1.358, 6.19], [6.757, 5.049, 8.384], [0.907, 9.36, 9.836], [6.169, 8.656, 5.687], [4.841, 9.188, 7.869], [2.468, 7.417, 14.864], [7.758, 2.902, 12.615], [3.032, 5.545, 5.262], [8.821, 7.913, 5.563], [7.364, 7.682, 6.23], [7.902, 3.769, 6.415], [8.103, 7.431, 10.609], [3.153, 2.159, 10.383], [0.332, 0.782, 6.306], [10.494, 8.426, 7.595], [4.193, 2.112, 9.171], [10.331, 9.633, 8.685], [9.469, 2.91, 8.411], [0.568, 2.373, 10.587], [4.723, 3.605, 9.011], [4.76, 6.044, 9.916], [5.287, 0.924, 9.491], [10.488, 4.592, 6.707], [1.016, 7.548, 5.296], [10.256, 3.482, 9.722], [3.54, 8.05, 5.924], [9.413, 3.357, 6.851], [7.899, 7.123, 12.232], [9.625, 4.185, 15.527], [0.295, 0.471, 7.909], [1.859, 0.348, 11.728], [10.304, 8.426, 5.965], [8.86, 7.866, 13.31], [1.853, 0.997, 5.87], [2.076, 9.462, 10.93], [8.159, 10.326, 13.272], [1.914, 1.918, 11.366], [7.716, 6.993, 18.145], [1.785, 2.492, 14.317], [9.912, 2.078, 5.983], [6.963, 6.157, 5.927], [6.491, 4.292, 10.857], [0.829, 4.6, 9.183], [3.625, 4.202, 6.028], [1.872, 6.428, 7.427], [1.188, 6.607, 14.327], [7.669, 8.414, 9.368], [3.627, 9.465, 10.195], [5.672, 4.794, 9.56], [2.184, 8.194, 11.861], [3.558, 1.579, 7.797], [3.666, 2.724, 5.339], [9.161, 4.127, 10.679], [4.976, 9.84, 9.33], [6.657, 4.039, 16.157], [4.324, 0.111, 5.723], [2.386, 6.914, 5.944], [5.187, 4.408, 6.396], [7.48, 7.823, 7.83], [8.637, 9.178, 14.288], [4.714, 9.126, 6.268], [2.556, 3.998, 7.252], [9.858, 6.694, 16.565], [9.639, 2.547, 15.42], [7.889, 4.17, 11.673], [2.45, 1.181, 15.055], [6.7, 4.818, 6.773], [1.29, 4.928, 7.663], [6.35, 5.138, 19.986], [8.804, 9.588, 9.243], [6.4, 5.698, 23.674], [1.15, 8.452, 21.913], [0.767, 5.438, 15.909], [1.142, 5.725, 21.722], [0.846, 9.48, 17.828], [2.218, 2.693, 12.762], [9.915, 1.546, 19.795], [4.654, 8.454, 21.901], [4.652, 0.479, 21.716], [6.4, 0.448, 23.669], [9.935, 9.553, 15.172], [2.898, 5.7, 23.668], [9.903, 9.572, 22.211], [8.148, 1.735, 23.306], [9.964, 4.384, 20.114], [8.149, 6.984, 23.303], [1.087, 0.238, 19.533], [4.54, 2.039, 19.418], [5.684, 1.438, 15.012], [4.65, 1.737, 23.3], [4.649, 3.203, 21.911], [4.636, 0.122, 19.31], [2.928, 4.538, 20.081], [9.9, 8.137, 23.738], [2.597, 7.052, 19.21], [8.232, 0.327, 19.507], [6.398, 8.14, 23.725], [4.536, 6.1, 19.584], [4.65, 6.989, 23.295], [4.27, 4.996, 17.984], [6.398, 2.89, 23.735], [7.918, 1.935, 18.288], [1.146, 3.2, 21.91], [9.897, 5.695, 23.674], [8.156, 8.449, 21.913], [8.273, 5.676, 19.581], [9.895, 4.319, 22.203], [9.896, 2.888, 23.731], [3.848, 6.968, 14.083], [4.395, 2.66, 16.829], [6.497, 2.142, 16.77], [2.896, 4.32, 22.203], [10.033, 6.892, 19.481], [2.903, 8.139, 23.724], [4.234, 0.141, 15.644], [9.903, 0.447, 23.682], [9.999, 2.994, 18.472], [8.586, 4.466, 18.039], [2.897, 2.889, 23.73], [2.903, 9.572, 22.199], [8.155, 0.474, 21.725], [4.651, 5.724, 21.718], [5.001, 7.912, 18.691], [1.148, 1.736, 23.302], [2.904, 0.448, 23.667], [7.387, 8.894, 15.346], [2.054, 3.863, 15.146], [3.304, 10.391, 17.613], [3.296, 3.158, 18.448], [6.4, 4.321, 22.205], [8.146, 3.196, 21.911], [1.147, 6.986, 23.302], [9.884, 9.61, 20.042], [8.22, 9.53, 17.95], [8.147, 5.724, 21.721], [1.173, 5.735, 19.609], [8.16, 1.909, 15.351], [2.865, 9.853, 20.081], [1.145, 0.477, 21.721], [10.363, 1.891, 16.741], [6.406, 9.572, 22.2], [6.516, 8.485, 17.298], [3.074, 8.364, 17.621], [6.433, 9.978, 20.061], [1.613, 2.054, 18.754], [2.584, 6.626, 16.369], [1.058, 4.573, 17.9], [9.697, 8.193, 18.002], [7.997, 5.566, 16.427], [4.733, 9.759, 13.915], [4.257, 7.37, 11.586], [4.578, 4.919, 15.723], [0.175, 2.104, 14.245], [5.625, 8.123, 14.455], [2.308, 8.966, 15.386], [4.718, 8.682, 16.261], [6.285, 6.664, 15.977], [7.146, 1.39, 13.634], [0.936, 10.412, 15.974], [8.114, 5.545, 12.511], [6.362, 7.468, 12.648], [5.814, 0.181, 17.455]]}, "structure_after_r2SCAN": {"cell_angstrom": [10.5, 10.5, 29.0], "elements": "O O Si O O O O Si O O O Si O O O Si O Si Si O O O O O O O Si O Si Si O O O Si O O Si O Si O Si O O O O Si O O Si O Si O O O O Si O O Si O O Si Si O O Si Si O Si Si O O O O Hf O O O O O O O O O Hf Hf O Hf Hf O O Hf O Hf O O O Hf O Hf Hf O O O O O O Hf Hf O O O Hf Hf O O Hf O Hf O O Hf O O O Hf O O O O Hf Hf O Hf O O O Hf O O O O Hf Hf Sc O O O O Sc Sc O La La O Sc O O O Sc Sc O O O", "tags": "10001001100001100100101100100110101011111001100111110011100001001111001122121112221222121112211211212121222122111212121122221221111222112111212111111111111111111111", "positions_angstrom": [[6.249, 9.043, 9.931], [10.329, 9.98, 5.487], [3.38, 1.358, 6.19], [6.757, 5.049, 8.384], [0.902, 9.348, 9.839], [6.169, 8.656, 5.687], [4.841, 9.188, 7.869], [2.52, 7.502, 14.724], [7.57, 2.977, 12.466], [3.032, 5.545, 5.262], [8.821, 7.913, 5.563], [7.364, 7.682, 6.23], [7.902, 3.769, 6.415], [8.132, 7.429, 10.545], [3.058, 2.186, 10.283], [0.332, 0.782, 6.306], [10.494, 8.426, 7.595], [4.179, 2.122, 9.161], [10.331, 9.633, 8.685], [9.469, 2.91, 8.411], [0.48, 2.478, 10.659], [4.723, 3.605, 9.011], [4.604, 6.125, 9.636], [5.273, 0.944, 9.5], [10.488, 4.592, 6.707], [1.016, 7.548, 5.296], [10.192, 3.546, 9.726], [3.54, 8.05, 5.924], [9.413, 3.357, 6.851], [7.899, 7.17, 12.166], [9.684, 4.279, 15.351], [0.295, 0.471, 7.909], [1.814, 0.407, 11.687], [10.304, 8.426, 5.965], [8.865, 7.937, 13.212], [1.853, 0.997, 5.87], [2.075, 9.506, 10.929], [8.26, 10.423, 13.096], [1.869, 1.975, 11.324], [7.786, 7.048, 18.007], [1.848, 2.584, 14.213], [9.912, 2.078, 5.983], [6.963, 6.157, 5.927], [6.342, 4.614, 10.896], [0.802, 4.631, 9.182], [3.625, 4.202, 6.028], [1.872, 6.428, 7.427], [1.246, 6.679, 14.197], [7.672, 8.437, 9.346], [3.614, 9.501, 10.172], [5.587, 4.887, 9.485], [2.229, 8.261, 11.885], [3.558, 1.579, 7.797], [3.666, 2.724, 5.339], [9.016, 4.216, 10.572], [4.974, 9.857, 9.325], [6.726, 4.141, 16.058], [4.324, 0.111, 5.723], [2.386, 6.914, 5.944], [5.187, 4.408, 6.396], [7.48, 7.823, 7.83], [8.691, 9.286, 14.143], [4.714, 9.126, 6.268], [2.556, 3.998, 7.252], [9.941, 6.764, 16.448], [9.69, 2.641, 15.237], [7.781, 4.293, 11.612], [2.49, 1.272, 14.954], [6.7, 4.818, 6.773], [1.29, 4.928, 7.663], [6.423, 5.159, 19.808], [8.796, 9.618, 9.216], [6.478, 5.697, 23.506], [1.227, 8.451, 21.745], [0.834, 5.506, 15.775], [1.219, 5.723, 21.554], [0.916, 9.522, 17.671], [2.318, 2.769, 12.668], [9.998, 1.554, 19.634], [4.731, 8.453, 21.734], [4.73, 0.478, 21.548], [6.478, 0.447, 23.501], [9.996, 9.638, 15.016], [2.975, 5.698, 23.5], [9.98, 9.571, 22.043], [8.226, 1.734, 23.138], [10.048, 4.388, 19.951], [8.226, 6.983, 23.136], [1.171, 0.262, 19.367], [4.544, 2.099, 19.276], [5.745, 1.558, 14.898], [4.727, 1.736, 23.132], [4.726, 3.202, 21.743], [4.703, 0.189, 19.169], [3.002, 4.557, 19.917], [9.977, 8.136, 23.57], [2.668, 7.076, 19.061], [8.305, 0.364, 19.347], [6.475, 8.138, 23.557], [4.61, 6.126, 19.424], [4.727, 6.988, 23.127], [4.322, 5.044, 17.823], [6.475, 2.888, 23.567], [8.009, 1.993, 18.148], [1.223, 3.199, 21.742], [9.974, 5.694, 23.506], [8.233, 8.448, 21.745], [8.351, 5.699, 19.405], [9.972, 4.318, 22.036], [9.974, 2.886, 23.563], [3.916, 7.05, 13.966], [4.466, 2.709, 16.683], [6.584, 2.237, 16.629], [2.974, 4.319, 22.036], [10.106, 6.904, 19.345], [2.981, 8.137, 23.557], [4.301, 0.269, 15.535], [9.981, 0.445, 23.514], [10.071, 3.012, 18.317], [8.693, 4.519, 17.866], [2.975, 2.887, 23.562], [2.98, 9.57, 22.032], [8.233, 0.472, 21.558], [4.728, 5.723, 21.55], [5.066, 7.936, 18.52], [1.226, 1.734, 23.134], [2.982, 0.446, 23.499], [7.43, 9.054, 15.194], [2.137, 3.948, 15.036], [3.362, 10.451, 17.487], [3.327, 3.205, 18.263], [6.477, 4.319, 22.037], [8.224, 3.194, 21.743], [1.224, 6.985, 23.134], [9.956, 9.622, 19.869], [8.296, 9.589, 17.787], [8.225, 5.722, 21.554], [1.25, 5.759, 19.456], [8.209, 2.012, 15.167], [2.943, 9.865, 19.915], [1.223, 0.476, 21.554], [10.418, 1.974, 16.548], [6.484, 9.571, 22.032], [6.59, 8.556, 17.152], [3.162, 8.412, 17.497], [6.506, 10.006, 19.892], [1.66, 2.072, 18.562], [2.656, 6.718, 16.228], [1.16, 4.615, 17.74], [9.776, 8.248, 17.898], [8.085, 5.654, 16.271], [4.837, 9.931, 13.788], [4.222, 7.308, 11.464], [4.67, 5.028, 15.581], [0.238, 2.234, 14.06], [5.674, 8.261, 14.314], [2.377, 9.051, 15.225], [4.792, 8.792, 16.116], [6.389, 6.779, 15.808], [7.126, 1.401, 13.483], [1.0, 10.465, 15.828], [8.12, 5.601, 12.517], [6.35, 7.524, 12.513], [5.876, 0.28, 17.325]]}, "run_times": ["melt and quench of 2 cells with the learned potential PET-MAD, 64 runs (164 atoms): 1,986 to 5,424 s each on 4 vCPUs (AMD EPYC, Intel Xeon).", "r²SCAN relaxation, 128 runs (164 atoms): 110 to 802 s each on 16 vCPUs (AMD EPYC, Intel Xeon).", "HSE06 single point, 4 runs (164 atoms): 373 to 626 s each on 16 vCPUs (AMD EPYC, Intel Xeon)."]}